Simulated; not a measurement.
{"formula": "Sc6Cu5", "space_group": "Immm", "property": "plasma frequency and Fermi velocity", "method": {"name": "r²SCAN", "program": "The DFT code and BoltzTraP2 26.3.1", "known_error": "In our tests on 28 metals, its plasma frequencies missed the measured ones by 13% in the median and were mostly too high, most of all in the magnets Fe and FeSn, at 1.7 and 2.6 times the measured."}, "notes": ["BoltzTraP2 interpolated the bands from 454 irreducible k-points. The sums over the Fermi surface are at 300 K, without spin–orbit coupling. The plasma frequency is Drude's, unscreened. All electrons are taken to have one mean free path λ, which isn't calculated. Correlations that make electrons heavier are left out."], "values": {"plasma_frequency_eV": 3.17, "rms_fermi_velocity_1e5_m_per_s": 3.29, "resistivity_times_mean_free_path_1e-16_ohm_m2": 17.2, "lowest_plasma_frequency_eV": 2.02, "highest_plasma_frequency_eV": 4.17, "resistivity_times_mean_free_path_along_best_axis_1e-16_ohm_m2": 10.0, "resistivity_times_mean_free_path_along_worst_axis_1e-16_ohm_m2": 38.6}, "structure": {"cell": {"a": 4.515, "b": 6.481, "c": 13.6}, "sites": [["Sc", "4g", 0, 0.2514, 0], ["Sc", "8l", 0, 0.247, 0.3378], ["Cu", "2b", 0, 0.5, 0.5], ["Cu", "4i", 0, 0, 0.1727], ["Cu", "4j", 0.5, 0, 0.3211]], "relaxed_in": "r²SCAN", "starting_structure": "a calculated one from the Alexandria database"}, "ground_state": {"method": "r²SCAN", "program": "dft", "energy_above_hull_meV_per_atom": 66, "magnetic_order": "none"}, "notes_on_the_results": {"notes": ["The plasma frequency is 4.17 eV along b, 2.96 along a and 2.02 along c, with a root mean square of 3.17. On their own k-mesh, these sums have 0.64 states per eV and atom at the Fermi level.", "The resistivity times λ is 10.0 × 10⁻¹⁶ Ω m² along b, 20.6 along a and 38.6 along c, with a harmonic mean of 17.2."]}, "run_times": {"this_property": ["r²SCAN single point with band energies, 5 runs (11 atoms, 240 k-points): from 16 s (bands at 77 k-points) to 32 s (bands at 454 k-points) on 16 vCPUs (Intel Xeon), summing to 2.1 min.", "BoltzTraP2, band interpolation and Boltzmann transport, 3 runs (11 atoms, 7 bands): from 4 s (77 irreducible k-points) to 5 s (454 irreducible k-points) on 4 vCPUs (AMD EPYC), summing to 13 s.", "Together these used 35 vCPU-minutes."]}}